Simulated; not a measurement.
{"formula": "LaGaO3", "space_group": "Pm-3m", "property": "relaxed structure and formation energy", "method": {"name": "r²SCAN", "program": "dft", "known_error": "On oxides and halides in our tests, it missed measured formation enthalpies by 0.07 eV per atom and volumes by 1% on average. Its competing phases and elements may have used any of our builds. Put on one zero, their energies agreed within 0.13 meV per atom in nine of ten, but about one magnetic run in fifty ended in another state."}, "notes": ["The hull is built from a list of measured and predicted phases of these elements, in the same method. Most of those were relaxed by a learned potential and then loosely by DFT, which in a few left the potential's cell as it was.", "The formation energy is relative to double hcp La, α-Ga and O₂ molecules.", "The gap in r²SCAN is typically 20 to 30% too narrow, by our tests."], "caution": "Some of these results are doubtful; see the notes after them.", "values": {"formation_energy_eV_per_atom": -2.926, "energy_above_hull_meV_per_atom": 40, "cohesive_energy_eV_per_atom": 5.98, "band_gap_eV": 3.89, "gap_is_direct": false, "least_direct_gap_eV": 4.13, "density_g_per_cm3": 7.31, "volume_Å3_per_atom": 11.67, "magnetic_order": "none", "dimensions_of_bonding": 3, "is_polar": false, "nearest_neighbours_Å": {"Ga–O": 1.94, "La–O": 2.74}, "neighbours": {"La": "12 O at 2.74 Å [LaO₁₂ cuboctahedron]", "Ga": "6 O at 1.94 Å [GaO₆ octahedron]", "O": "2 Ga at 1.94 Å (180° apart) and 4 La at 2.74 Å"}, "shortest_distances_of_other_pairs_Å": {"La–Ga": 3.36, "La–La": 3.88, "Ga–Ga": 3.88}, "lowest_mixture_of_other_formulas": [{"formula": "La3Ga5O12", "space_group": "Ia-3d", "share_of_atoms": 0.571, "formation_energy_eV_per_atom": -2.747, "structure_is_from": "the Materials Project"}, {"formula": "La4Ga2O9", "space_group": "P2_1/c", "share_of_atoms": 0.429, "formation_energy_eV_per_atom": -3.22, "structure_is_from": "the Materials Project"}], "energy_above_that_mixture_meV_per_atom": 24}, "measured": ["Measured on LaGaO3 (Pnma): band gap 4.4 eV.", "Measured on LaGaO3 (orthorhombic perovskite, Pnma): band gap 4.4 eV.", "Measured on LaGaO3 (perovskite, Pnma): density 7.208 g/cm³ (from unit-cell volume).", "Measured on LaGaO3 (Pnma): volume 11.78 Å³/atom (diffraction)."], "structure": {"cell": {"a": 3.878}, "sites": [["La", "1a", 0, 0, 0], ["Ga", "1b", 0.5, 0.5, 0.5], ["O", "3c", 0, 0.5, 0.5]], "relaxed_in": "r²SCAN", "before_relaxation": {"source": "a calculated one from the Materials Project", "space_group": "Pm-3m", "cell": {"a": 3.913}, "sites": [["La", "1a", 0, 0, 0], ["Ga", "1b", 0.5, 0.5, 0.5], ["O", "3c", 0, 0.5, 0.5]]}}, "notes_on_the_results": {"notes": ["A learned potential took the relaxation's first steps, and DFT finished it. Its relaxation looked for no distortion of lower symmetry, except any that an order of spins or orbitals brings. A separate calculation of its harmonic phonons, in the same method, gave an imaginary mode. That may mean that the crystal would distort at 0 K. These values are for the structure as given.", "Through its 12 O, La shares faces with 6 La and 8 Ga, and corners with 12 La. Through its 6 O, Ga shares faces with 8 La, and corners with 6 Ga (Ga–O–Ga 180°).", "The crystal lies 40 meV per atom above another structure of this formula, a measured one (COD 1526869) in space group Pnma. That structure has a formation energy of −2.966 eV per atom and 11.8 Å³ per atom, and is listed with 20 atoms in its primitive cell. On its own mesh of k-points, that structure's gap is 4.5 eV in r²SCAN.", "No moments survive from a start with parallel spins.", "The band gap is indirect, from R to Γ. The least direct gap lies at Γ."]}, "run_times": {"relaxation_and_ground_state": ["r²SCAN single point, 2 runs (5 atoms): 4 s (686 k-points) and 5 s (256 k-points, spin-polarised) on 4 vCPUs (AMD EPYC).", "r²SCAN relaxation (5 atoms, 256 k-points, 6 steps): 6 s on 4 vCPUs (AMD EPYC).", "r²SCAN single point with band energies, 2 runs (5 atoms, 256 k-points): 5 s (bands at 4 k-points) and 6 s (bands at 44 k-points) on 4 vCPUs (AMD EPYC).", "Together these used 1.7 vCPU-minutes."]}}